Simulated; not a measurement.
{"formula": "YSc2Hf", "space_group": "C2/m", "property": "relaxed structure and formation energy", "method": {"name": "r²SCAN", "program": "dft", "known_error": "On alloys and other crystals with few anions or none in our tests, it missed measured formation enthalpies by 0.05 eV per atom and volumes by 1.5% on average. Its competing phases and elements may have used any of our builds. Put on one zero, their energies agreed within 0.13 meV per atom in nine of ten, but about one magnetic run in fifty ended in another state."}, "notes": ["A learned potential took the relaxation's first steps, and DFT finished it. No distortion of lower symmetry was looked for, except any that an order of spins or orbitals brings, so the crystal may be unstable against one.", "The values with spin–orbit coupling rest on a further run, with no atom moved and the spins started along c. All the others leave it out.", "The hull is built from a list of measured and predicted phases of these elements, in the same method. Most of those were relaxed by a learned potential and then loosely by DFT, which in a few left the potential's cell as it was.", "In our tests the cohesive energies of 22 transition metals missed by 0.4 eV per atom on average, and a compound carries its elements' errors in proportion.", "The states at the Fermi level are averaged over about 0.1 eV.", "A label such as Sc1 counts that element's sites, in the structure's order.", "The formation energy is relative to hcp Y (ferromagnetic in r²SCAN, unlike the real metal; the moments lower that metal by about 40 meV per Y atom), hcp Sc (ferromagnetic in r²SCAN, unlike the real metal; the moments lower that metal by about 40 meV per Sc atom) and hcp Hf.", "Our list of phases has no other structure of this formula, so none was compared."], "caution": "Some of these results are doubtful; see the notes after them.", "structure": {"cell": {"a": 15.274, "b": 3.321, "c": 8.354, "beta": 95.26}, "sites": [["Y", "4i", 0.1417, 0, 0.4378], ["Sc", "4i", 0.2358, 0, 0.8325], ["Sc", "4i", 0.4573, 0, 0.254], ["Hf", "4i", 0.0904, 0, 0.0629]], "relaxed_in": "r²SCAN", "before_relaxation": {"source": "a calculated one from the Alexandria database", "space_group": "C2/m", "cell": {"a": 15.272, "b": 3.295, "c": 8.272, "beta": 95.34}, "sites": [["Y", "4i", 0.1463, 0, 0.438], ["Sc", "4i", 0.2358, 0, 0.8314], ["Sc", "4i", 0.4592, 0, 0.2608], ["Hf", "4i", 0.0906, 0, 0.0603]]}}, "values": {"formation_energy_eV_per_atom": 0.077, "energy_above_hull_meV_per_atom": 79, "cohesive_energy_eV_per_atom": 4.56, "band_gap_eV": 0.0, "states_at_fermi_level_per_eV_per_atom": 0.99, "unenhanced_sommerfeld_coefficient_mJ_per_K2_per_mol_of_atoms": 2.33, "density_g_per_cm3": 5.62, "volume_Å3_per_atom": 26.37, "magnetic_order": "antiferromagnetic", "kind_of_order_is_decided_in_this_method": false, "net_moment_μB_per_formula_unit": 0.0, "formation_energy_with_spin_orbit_eV_per_atom": 0.076, "band_gap_with_spin_orbit_eV": 0.0, "states_at_fermi_level_with_spin_orbit_per_eV_per_atom": 1.0, "dimensions_of_bonding": 3, "is_polar": false, "nearest_neighbours_Å": {"Hf–Hf": 2.86, "Sc–Hf": 3.07, "Y–Hf": 3.16}, "neighbours": {"Y": "1 Hf at 3.16 Å, 4 Y (2 at 3.32 and 2 at 3.76 Å) and 7 Sc at 3.47 to 3.52 Å [cuboctahedron]", "Sc1": "3 Hf (1 at 3.07 and 2 at 3.18 Å), 6 Sc (2 at 3.25, 2 at 3.32 and 2 at 3.40 Å) and 3 Y (1 at 3.47 and 2 at 3.48 Å) [anticuboctahedron]", "Sc2": "4 Hf (2 at 3.15 and 2 at 3.17 Å), 4 Sc (2 at 3.32 and 2 at 3.40 Å) and 4 Y (2 at 3.50 and 2 at 3.52 Å)", "Hf": "3 Hf (1 at 2.86 and 2 at 3.32 Å), 7 Sc at 3.07 to 3.18 Å and 1 Y at 3.16 Å"}, "lowest_mixture_of_other_formulas": [{"formula": "Sc", "share_of_atoms": 0.45}, {"formula": "ScHf5", "space_group": "P-62m", "share_of_atoms": 0.3, "formation_energy_eV_per_atom": -0.006, "structure_is_from": "the Materials Project"}, {"formula": "Y", "share_of_atoms": 0.25}], "energy_above_that_mixture_meV_per_atom": 79}, "notes_on_the_results": {"notes": ["The magnetic order is undecided, since the lowest states are too close to rank with confidence. DFT often gives a metal weak moments that the real one lacks, so this one's may not be real."]}, "run_times": {"relaxation_and_ground_state": ["The learned potential PET-MAD, first guess at the structure, which DFT may not use (8 atoms): 12 s on 4 vCPUs (AMD EPYC).", "r²SCAN single point, 4 runs (8 atoms): from 12 s (150 k-points, light settings) to 90 s (150 k-points, spin-polarised, light settings) on 4 vCPUs (AMD EPYC), summing to 2.6 min.", "r²SCAN single point, 16 runs: from 12 s (8 atoms, 480 k-points) to 3.5 min (16 atoms, 240 k-points, spin-polarised) on 16 vCPUs (AMD EPYC), summing to 17 min.", "r²SCAN relaxation, 3 runs: from 21 s (8 atoms, 480 k-points, 4 steps) to 61 s (16 atoms, 96 k-points, spin-polarised, 5 steps) on 16 vCPUs (AMD EPYC), summing to 2.0 min.", "r²SCAN single point with band energies (16 atoms, 240 k-points, bands at 168 k-points, spin-polarised): 1.9 min on 16 vCPUs (AMD EPYC).", "r²SCAN single point with density of states (16 atoms, 54 k-points, 432-point k-mesh for the density of states, spin-polarised): 50 s on 16 vCPUs (AMD EPYC).", "r²SCAN+SOC single point with density of states (16 atoms, 54 k-points, 432-point k-mesh for the density of states): 3.7 min on 16 vCPUs (AMD EPYC).", "Together these used 6.9 vCPU-hours."]}}